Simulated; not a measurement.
{"formula": "BiFeO3", "space_group": "R3c", "property": "the elastic constants, and the bulk, shear and Young's moduli", "method": {"name": "small strains, starting from the crystal as relaxed in r²SCAN", "program": "VASP 6.6.1", "run_in": "r²SCAN", "as_run": ["VASP strained the relaxed crystal, in r²SCAN."], "by_quantity": ["bulk modulus: r²SCAN, Hill's mean"], "in_general": "The cell is strained slightly along each independent direction, its atoms are relaxed, and the elastic constants are read from the stresses, in the ground state's own method and magnetic order. The moduli are Hill's means for a dense polycrystal at 0 K. They say how a perfect crystal gives at first, and nothing of when it yields or breaks. Our DFT code, VASP or ABINIT gives the forces and stresses, and our own scripts fit the constants to them. Outside our DFT code they also relax the atoms, and they correct VASP's stress for its cutoff."}, "notes": ["VASP strained the relaxed crystal, in r²SCAN."], "caution": "Some of these results are doubtful; see the notes after them.", "structure": {"cell": {"a": 5.575, "c": 13.854}, "sites": [["Bi", "6a", 0, 0, 0], ["Fe", "6a", 0, 0, 0.2223], ["O", "18b", 0.1085, 0.3509, 0.286]], "relaxed_in": "r²SCAN", "starting_structure": "a measured one from the Crystallography Open Database"}, "values": {"bulk_modulus_in_GPa": 111, "shear_modulus_in_GPa": 40, "Young's_modulus_in_GPa": 106}, "notes_on_the_results": {"notes": ["Elastic constants in GPa (atoms relaxed under strains of about 1%, x along a and y in the plane of a and b): C₁₁ = 226, C₁₂ = 122, C₁₃ = 48.6, C₃₃ = 154, C₄₄ = 34.9, C₁₄ = 27.0.", "A polycrystal, by Hill's mean: bulk modulus 111 GPa, shear modulus 39.5 GPa, Young's modulus 106 GPa, Poisson's ratio 0.34. The crystal is so anisotropic that the mean is only a rough guide, since Reuss's and Voigt's bounds put the shear modulus between 28.8 and 50.3 GPa."]}, "run_times": {"this_calculation": ["The learned potential PET-OMat, finite-difference Hessian to precondition DFT's relaxation, 5 runs (10 atoms): 14 to 15 s each on 4 vCPUs (AMD EPYC), summing to 72 s.", "VASP, r²SCAN relaxation in a fixed cell for the elastic constants, 4 runs (10 atoms, 196 k-points, spin-polarised, 4 steps): 13 to 16 min each on 32 vCPUs (AMD EPYC), summing to 58 min.", "VASP, r²SCAN relaxation in a fixed cell for the elastic constants (10 atoms, 196 k-points, spin-polarised, 2 steps): 6.1 min on 16 vCPUs (AMD EPYC).", "Together these used 33 vCPU-hours."]}}